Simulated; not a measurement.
{"film": "amorphous Ta₂O₅", "guest": "Ag", "charge": "+1", "method": "Plane-wave PAW DFT in our DFT code, at Γ, in fixed periodic cells with one added atom of the guest. Many starts were proposed by a learned potential, and r²SCAN found every structure here, with a cutoff of 330 eV, coarse grids and a held total spin. Energies are single points at those structures, with a free spin and the program's search for lower electronic states, in r²SCAN, r²SCAN+rVV10 and PBEsol at 570 eV, and in HSE06 and DD-PBE0 at 510 eV. (The cutoffs are smooth, and the program's warnings quote their upper ends, 10% higher.) Another method may prefer another site, spin or path than r²SCAN's. DD-PBE0 is PBE0 with 1/ε∞ of exact exchange, here 0.23. A full shell with a wide gap was tested for a magnetic state only in r²SCAN. There is no spin–orbit coupling, and no thermal or zero-point term. A cell's highest filled and lowest empty Kohn–Sham levels are given where they lie at the guest, shifted for its images, which can put them outside the gap.", "cells": "The film is modelled by 6 periodic cells, with no surface, which were chosen from 8 for a low energy and a wide gap. First the learned potential PET-MAD-S 1.6 quenched them from the melt at a median rate of about 70 K/ps, with springs to keep hot anions from pairing. r²SCAN, in an earlier build of our DFT code, then aged each by keeping whichever of over 100 local disturbances lowered it, and r²SCAN+rVV10 relaxed it to zero stress. This record uses 3 of them.", "check_against_measurements": "This film and charge haven't been checked. In the method's main check, which it missed, singly charged ions' barriers in SiO₂ and As₂Se₃ were about a quarter too low. Six looser comparisons were from 56% too low to 31% too high, and four disputed or doubtful measurements were missed by factors of 2 to 9.", "known_errors": "Cells' barriers scatter by a median 21% of their mean. A missed chain leaves a barrier too high, and a missed site too low. Searched twice as hard from another seed, 11 barriers under 2.8 eV moved by a mean of 7% (37% at worst). Higher ones are usually too high: 11 moved by a mean of 12% (39% at worst), mostly downwards. The RPA, at r²SCAN's structures, differed from 113 full shells' barriers by a mean of 4%, and VASP's r²SCAN from 14 barriers by 1%. In cells four times as large, 9 barriers at charge +1 moved by a mean of 1.4%, and 3 other saddles weren't found again. Real films have rarer and deeper traps, and other defects, than a few small cells do.", "film_alone": {"atoms_in_a_cell": {"O": 75, "Ta": 30}, "density_g_per_cm3": 7.82, "r²SCAN_permittivity_at_Γ_as_a_median_of_three_cells": {"static": 22.33, "optical": 4.35}, "gap_at_Γ_eV": {"r²SCAN": 3.74, "r²SCAN+rVV10": 3.73, "PBEsol": 3.27, "HSE06": 4.81, "DD-PBE0": 5.39}}, "definitions": "A cell's barrier is the highest top on the lowest chain of hops found that takes the guest from its lowest site to a site at least 10 Å away, and counts from the lowest site. The search, in r²SCAN, pulled the guest from the low sites in many directions, ran elastic bands between some of them, converged the saddles that mattered, and relaxed to both sides of each. The other methods were run only at the first site and r²SCAN's one or two highest tops, so they can miss their own highest. It's that atom's own barrier, with no field and no other defect. The charge is the whole cell's, and the barrier has no correction for its images. The film's strain energy is that of its atoms as they stand, with the guest taken away, over the untouched film. Its lasting change compares the last site with the first, each emptied and relaxed. Two of the film's atoms count as bonded up to 0.33 Å over their covalent radii's sum, unless both are Si, Ge, B or P and they share two or more N, O or C neighbours. A bond is listed as broken or made only if their distance also changes by over 0.5 Å, and a metal's contacts with metals, Si or Ge aren't listed.", "this_charge's_mean_energy_over_the_stablest_at_mid-gap_eV": {"r²SCAN": 0.0, "HSE06": 0.0}, "mean_barrier_eV": {"r²SCAN": 1.43, "r²SCAN+rVV10": 1.42, "PBEsol": 1.09, "HSE06": 1.45, "DD-PBE0": 1.45}, "methods_spread_percent_of_r²SCAN's": 25, "methods_agree_on_the_cells'_order": true, "rates": {"about": "log₁₀ of the rate a second of such a move, from each method's mean barrier, with an assumed prefactor of 10¹³ a second, no field, and the film and the charge unchanged. An error of 0.2 eV is 1.5 powers of ten at 400 °C.", "100 °C": {"r²SCAN": -6.3, "r²SCAN+rVV10": -6.2, "PBEsol": -1.7, "HSE06": -6.6, "DD-PBE0": -6.6, "r²SCAN's_slowest_and_fastest_cells": [-9.7, -4.5]}, "400 °C": {"r²SCAN": 2.3, "r²SCAN+rVV10": 2.4, "PBEsol": 4.8, "HSE06": 2.1, "DD-PBE0": 2.1, "r²SCAN's_slowest_and_fastest_cells": [0.4, 3.3]}}, "by_cell": {"cell 1": {"search": "157 pulls and 17 bands met 35 sites and 10 converged saddles, in 4,721 force calls, of which the last 3,739 gained little or nothing.", "barrier_eV": {"r²SCAN": 1.31, "r²SCAN+rVV10": 1.31, "PBEsol": 0.99, "HSE06": 1.31, "DD-PBE0": 1.32, "RPA on r²SCAN's orbitals, at Γ only, with a screening cutoff of 400 eV": 1.34}, "r²SCAN": {"lowest_site": {"film's_bonds_changed": {"broken": {"Ta–O": 4}, "made": {"Ta–O": 5}}, "neighbours_Å": "O 2.37, O 2.39, O 2.56, O 2.62", "guest's_Bader_charge_e": 0.76, "cell's_moment_μB": 0, "highest_filled_level": {"over_the_film's_valence_edge_eV": 0.13, "share_on_the_guest": 0.59}, "film's_strain_energy_eV": 0.13, "atoms_within_3.6_Å_of_the_guest_xyz": "O 1.56 0.31 -1.77; O 0.68 2.14 0.83; O -2.31 0.14 -1.11; O 2.27 -1.24 0.38; O -0.95 2.25 -1.34; O -1.55 -2.35 -0.67; O 1.20 -2.47 -1.61; Ta -1.03 3.22 0.36; O -1.93 2.28 1.69; Ta 2.74 -1.31 -1.72; O 2.29 0.67 2.62; Ta -3.33 -1.23 -0.36"}, "highest_top": {"distance_from_the_lowest_site_Å": 10.7, "film's_bonds_changed_since_then": "none", "neighbours_Å": "O 2.12, O 2.13, O 2.36, O 2.44", "guest's_Bader_charge_e": 0.68, "cell's_moment_μB": 0, "highest_filled_level": {"over_the_film's_valence_edge_eV": 0.33, "share_on_the_guest": 0.4}, "film's_strain_energy_eV": 0.67, "atoms_within_3.6_Å_of_the_guest_xyz": "O -1.98 -0.65 -0.43; O 1.90 -0.46 -0.86; O -1.37 1.92 -0.04; O 1.13 1.48 1.59; Ta 2.62 0.53 0.56; O -0.04 -2.73 -0.80; Ta -0.58 2.87 1.34; Ta -1.83 -2.44 -1.07; Ta -3.10 0.96 -0.55; O -0.36 0.53 -3.30; Ta 1.91 -2.56 -1.29; O -1.03 1.62 2.93; O 0.10 -2.47 2.56"}, "hops": [{"top_eV": 1.08, "neighbours_at_the_top_Å": "O 2.08, O 2.12, O 2.48, O 2.66", "next_site_eV": 0.04, "neighbours_there_Å": "O 2.40, O 2.40, O 2.45, O 2.48, O 2.54", "guest_moves_Å": 5.6, "film's_largest_move_Å": 0.4}, {"top_eV": 0.65, "neighbours_at_the_top_Å": "O 2.16, O 2.19, O 2.40, O 2.70", "next_site_eV": 0.24, "neighbours_there_Å": "O 2.22, O 2.25, O 2.65, O 2.67", "guest_moves_Å": 4.7, "film's_largest_move_Å": 0.3}, {"top_eV": 1.31, "neighbours_at_the_top_Å": "O 2.12, O 2.13, O 2.36, O 2.44", "next_site_eV": 0.43, "neighbours_there_Å": "O 2.24, O 2.25, O 2.27, O 2.48", "guest_moves_Å": 3.2, "film's_largest_move_Å": 0.3}], "film's_bonds_changed_at_the_end": "none", "lasting_change_in_the_film_eV": 0.0}}, "cell 2": {"search": "237 pulls and 10 bands met 27 sites and 9 converged saddles, in 3,962 force calls, of which the last 3,553 gained little or nothing.", "barrier_eV": {"r²SCAN": 1.68, "r²SCAN+rVV10": 1.65, "PBEsol": 1.21, "HSE06": 1.75, "DD-PBE0": 1.74}, "r²SCAN": {"lowest_site": {"film's_bonds_changed": "none", "neighbours_Å": "O 2.32, O 2.36, O 2.47, O 2.60", "guest's_Bader_charge_e": 0.76, "cell's_moment_μB": 0, "highest_filled_level": {"over_the_film's_valence_edge_eV": 0.15, "share_on_the_guest": 0.62}, "film's_strain_energy_eV": 0.28, "atoms_within_3.6_Å_of_the_guest_xyz": "O -1.97 1.11 -0.51; O 0.06 -2.06 1.14; O 1.08 -0.91 -2.03; O 0.16 2.58 -0.27; O 2.52 1.17 0.62; O -2.28 -0.77 1.61; O 3.05 -1.02 -0.36; O 0.99 0.57 3.05; O -1.53 1.87 2.40; Ta -1.97 -2.60 1.15; O -1.51 -1.27 -2.88; O -2.98 -1.78 -0.58; Ta 1.93 2.98 0.28"}, "highest_top": {"distance_from_the_lowest_site_Å": 10.0, "film's_bonds_changed_since_then": "none", "neighbours_Å": "O 2.06, O 2.10, O 2.25", "guest's_Bader_charge_e": 0.65, "cell's_moment_μB": 0, "highest_filled_level": {"over_the_film's_valence_edge_eV": 0.24, "share_on_the_guest": 0.39}, "film's_strain_energy_eV": 0.98, "atoms_within_3.6_Å_of_the_guest_xyz": "O -1.23 1.24 -1.09; O 1.94 -0.52 0.60; O 0.05 -2.21 0.45; Ta -2.68 0.59 -0.08; O -2.32 -0.41 1.56; O 1.48 1.60 -1.81; O 0.11 -0.69 2.79; Ta 2.73 0.87 -0.39; O -2.60 -1.32 -0.98; Ta 1.31 -2.05 1.94; O 2.10 2.23 0.90; Ta -1.06 -3.06 -0.84; O -0.10 3.35 0.20; O -0.58 -2.24 -2.45; O -0.82 1.92 2.65; Ta -0.31 3.01 -1.70"}, "hops": [{"top_eV": 1.62, "neighbours_at_the_top_Å": "O 2.11, O 2.21, O 2.26, O 2.34, O 2.69", "next_site_eV": 0.16, "neighbours_there_Å": "O 2.19, O 2.32, O 2.42, O 2.53", "guest_moves_Å": 5.5, "film's_largest_move_Å": 0.1}, {"top_eV": 1.68, "neighbours_at_the_top_Å": "O 2.06, O 2.10, O 2.25", "next_site_eV": 1.01, "neighbours_there_Å": "O 2.25, O 2.38, O 2.43, O 2.44, O 2.48, O 2.53", "guest_moves_Å": 5.9, "film's_largest_move_Å": 0.1, "lesser_sites_passed": 1}], "film's_bonds_changed_at_the_end": "none", "lasting_change_in_the_film_eV": 0.0}}, "cell 3": {"search": "206 pulls and 9 bands met 24 sites and 16 converged saddles, in 5,049 force calls, of which the last 3,783 gained little or nothing.", "barrier_eV": {"r²SCAN": 1.29, "r²SCAN+rVV10": 1.29, "PBEsol": 1.05, "HSE06": 1.3, "DD-PBE0": 1.3}, "r²SCAN": {"lowest_site": {"film's_bonds_changed": "none", "neighbours_Å": "O 2.29, O 2.35, O 2.44, O 2.51, O 2.62", "guest's_Bader_charge_e": 0.71, "cell's_moment_μB": 0, "highest_filled_level": {"over_the_film's_valence_edge_eV": 0.35, "share_on_the_guest": 0.55}, "film's_strain_energy_eV": 0.34, "atoms_within_3.6_Å_of_the_guest_xyz": "O 1.30 -1.15 -1.50; O -0.19 1.93 -1.34; O -1.44 0.12 1.97; O 1.26 1.19 1.81; O -2.40 -0.70 -0.80; O -0.61 -2.54 0.76; O 1.37 -1.21 2.10; O -0.60 2.92 0.99; Ta 0.13 0.13 3.17; Ta -1.76 2.65 -0.46; Ta -2.01 -2.48 -0.42; Ta 2.93 -0.02 1.57; O -0.25 0.21 -3.34; Ta 0.26 -1.50 -3.06; O 3.45 -0.76 -0.04"}, "highest_top": {"distance_from_the_lowest_site_Å": 6.1, "film's_bonds_changed_since_then": "none", "neighbours_Å": "O 2.23, O 2.27, O 2.36, O 2.42, O 2.42, O 2.67, Ta 2.71", "guest's_Bader_charge_e": 0.66, "cell's_moment_μB": 0, "highest_filled_level": {"over_the_film's_valence_edge_eV": 0.67, "share_on_the_guest": 0.44}, "film's_strain_energy_eV": 0.86, "atoms_within_3.6_Å_of_the_guest_xyz": "O 0.87 1.59 -1.29; O -0.58 -0.88 -2.02; O -0.07 -1.72 1.61; O 2.11 0.43 1.09; O -2.35 0.30 0.52; O -0.85 0.98 2.34; Ta -1.74 -0.92 1.85; Ta -0.55 0.93 -2.73; Ta 2.22 2.09 0.05; O 2.03 -2.29 0.18; Ta 2.06 -1.28 2.03; O -2.19 1.54 -1.95; O -0.41 -3.24 -0.60; Ta -1.53 -2.59 -1.90; O 1.25 2.90 1.73"}, "hops": [{"top_eV": 0.65, "neighbours_at_the_top_Å": "O 2.09, O 2.20, O 2.46, O 2.58, O 2.63", "next_site_eV": 0.51, "neighbours_there_Å": "O 2.24, O 2.29, O 2.38, O 2.54, O 2.69", "guest_moves_Å": 4.1, "film's_largest_move_Å": 0.4, "lesser_sites_passed": 1}, {"top_eV": 0.82, "neighbours_at_the_top_Å": "O 2.18, O 2.28, O 2.34, O 2.68", "next_site_eV": 0.29, "neighbours_there_Å": "O 2.29, O 2.46, O 2.47, O 2.54", "guest_moves_Å": 3.5, "film's_largest_move_Å": 0.4}, {"top_eV": 1.18, "neighbours_at_the_top_Å": "O 2.15, O 2.20, O 2.23, O 2.55", "next_site_eV": 0.13, "neighbours_there_Å": "O 2.30, O 2.44, O 2.52, O 2.68", "guest_moves_Å": 4.7, "film's_largest_move_Å": 0.5}, {"top_eV": 1.29, "neighbours_at_the_top_Å": "O 2.23, O 2.27, O 2.36, O 2.42, O 2.42, O 2.67, Ta 2.71", "next_site_eV": 0.07, "neighbours_there_Å": "O 2.24, O 2.29, O 2.30", "guest_moves_Å": 5.3, "film's_largest_move_Å": 0.5, "lesser_sites_passed": 1}, {"top_eV": 0.73, "neighbours_at_the_top_Å": "O 2.15, O 2.30, O 2.49, O 2.61", "next_site_eV": 0.68, "neighbours_there_Å": "O 2.12, O 2.13, O 2.66", "guest_moves_Å": 2.8, "film's_largest_move_Å": 0.2}], "film's_bonds_changed_at_the_end": "none", "lasting_change_in_the_film_eV": 0.0}}}, "doubts": ["Some of these results are doubtful; see the notes after them."], "notes_on_the_results": {"doubts": ["In cell 1 a clearly lower chain goes 9.5 Å, so the barrier depends much on the distance that is asked."]}, "run_times": ["further relaxations at one charge, in r²SCAN at the searches' cutoff, in our DFT code (106 atoms): 56 s on one H200.", "a stretch of the search for hops, in r²SCAN at the searches' cutoff, in our DFT code, 3 runs (106 atoms): 454 to 541 s each on one H100.", "single points in r²SCAN, with the search for lower states, in our DFT code, 8 runs (105 to 106 atoms): 209 to 854 s each on 8 vCPUs (AMD EPYC 9755).", "single points in r²SCAN, then r²SCAN+rVV10, then PBEsol, with the search for lower states, in our DFT code, 8 runs (106 atoms): 190 to 247 s each on 8 vCPUs (AMD EPYC 9755).", "single points in HSE06, then DD-PBE0, with the search for lower states, in our DFT code, 8 runs (106 atoms): 17 to 21 s each on one H100.", "relaxations of the film with the guest taken out, in r²SCAN at the searches' cutoff, in our DFT code, 3 runs (105 atoms): 176 to 255 s each on 4 vCPUs (AMD EPYC 9755).", "single point with r²SCAN, then the RPA, in our DFT code, 2 runs (106 atoms): 46 to 53 s each on one H100.", "further relaxations at one charge, in r²SCAN at the searches' cutoff, in our DFT code, 2 runs (106 atoms): 58 s each on one H100."]}